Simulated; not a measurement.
{"what": "The passage of one Pd atom through monolayer h-BN with no defect, at 2% biaxial tension.", "series": ["Metals through monolayer h-BN with no defect, at 2% biaxial tension (the metal changes)", "Pd through monolayer h-BN with no defect, under biaxial tension (the strain changes)"], "method": "Plane-wave PAW DFT in our DFT code, with a smooth cutoff about 510 eV, Gaussian smearing of 0.01 eV, a dipole correction and a search for lower electronic states at each minimum and top. Structures, and every value that names no other method, are from r²SCAN+rVV10 on Γ alone, at its own lattice constant. The values of HSE06+rVV10, rev-vdW-DF2, RPBE are single points at those structures, and not their own minima or saddles. HSE06's rVV10 has our DFT code's own fitted damping. RPBE has no dispersion. The periodic cell is neutral, with one guest, and the sheet free-standing, with no substrate, metal film or field. Energies are static, with no zero-point or thermal terms, and with collinear spin and no spin–orbit coupling.", "search": "The learned potential PET-MAD-S 1.6 proposed the structures: it dropped the atom on up to ten spots of each face (or of one, where they're alike) and put it at 16 random places in the sheet, all within 2.3 Å of the cell's middle, and relaxed 6 ways through, of which 1 had its minima relaxed in DFT. The minima and tops given here were then relaxed in r²SCAN+rVV10, with every atom free and the cell fixed, the tops by a climbing elastic band. The atom was also dropped on any of the usual sites that those lacked in r²SCAN+rVV10 itself. The path is the lowest over all those hops, which may be joined through copies by symmetry. Hops that looked far lower than the highest weren't climbed. No path was tried on which the atom stays behind in place of one of the sheet's, so a lower route may exist.", "lab_check": "The barriers are unchecked, as we found no measured one for a metal's passage through a known opening. Against related measurements, mostly on supported sheets or bulk crystals, r²SCAN+rVV10 missed two of our marks. Taking a top under the free atom's energy plus 0.3 eV as passable, it gave 4 of 5 reported outcomes (3 of them inferred with DFT's help), but not the only one that was blocked, Au at bilayer silica. For K on graphene it gave a binding 46% (0.46 eV) stronger, and a height just over 7% lower, than those on graphite, against marks of 25% and 7%. It met our marks on 6 bond lengths in graphene's holes (1.2% off on average; 4 are EXAFS fits of N-doped carbon powders) and on adatoms' sites and magnetism (5 of 6 right, but not Co's site).", "known_errors": "The search can miss a lower path or minimum. A second one, with other random starts and twice the effort, moved 5 of 58 random cases' barriers by over 0.1 eV: one down by 0.4 eV (53%), and four up by 8 to 14%. Another learned potential led DFT to a barrier over 0.1 eV lower in 2 of 27 (by 4 to 5%), and to such a deeper minimum in 1 of 28 (by 7% of its binding). Cells about twice as large moved 10 barriers by 0.05 eV on average (1.5% of their mean, but 45% of the smallest), and their binding energies by up to 7%, though the cases that depend most on the k-mesh weren't among them. In 4 cases VASP, on the same structures, differed by up to 0.02 eV in the barrier (at most 8%) and up to 0.13 eV in the binding energy (29% of that one).", "definitions": "A minimum counts if the guest has pulled none of the sheet's atoms from its place, or else only where no other was found. A landing is the lowest such one that an atom dropped from that side relaxed into, which can lie within the sheet, or at which the proposed paths stopped at over 0.5 Å from the middle on that side, if the way from there has the same top. A barrier is the path's top over that landing, so it leaves out the energy to get away again afterwards. The binding energy is the free atom's and the empty sheet's, less that of the deepest minimum that counts, which needn't lie on the path. A height is over the sheet's middle plane, as that lies about the atom. The solid metal is fcc Pd.", "empty_sheet": {"cell": "B36N36", "unstrained_lattice_constant_A": 2.499, "faces_are_alike": true, "widest_straight_channel_radius_to_the_nuclei_A": 1.47, "buckling_A": 0.0, "cell_moment_muB": {"r²SCAN+rVV10": 0.0, "HSE06+rVV10": 0.0, "rev-vdW-DF2": 0.0, "RPBE": 0.0}, "highest_filled_and_lowest_empty_level_from_the_upper_vacuum_eV": {"r²SCAN+rVV10": [-6.12, -0.92], "HSE06+rVV10": [-6.66, -1.05]}}, "free_atom_moment_muB": {"r²SCAN+rVV10": 0.0, "HSE06+rVV10": 0.0, "rev-vdW-DF2": 0.0, "RPBE": 0.0}, "energies": {"barrier_from_above_eV": {"r²SCAN+rVV10": 6.86, "HSE06+rVV10": 7.3, "rev-vdW-DF2": 6.8, "RPBE": 6.87}, "binding_energy_eV": {"r²SCAN+rVV10": 1.39, "HSE06+rVV10": 1.08, "rev-vdW-DF2": 1.2, "RPBE": 0.57}, "top_over_the_free_atom_eV": {"r²SCAN+rVV10": 5.46, "HSE06+rVV10": 6.22, "rev-vdW-DF2": 5.59, "RPBE": 6.3}, "deepest_minimum_over_the_solid_metal_eV": {"r²SCAN+rVV10": 3.04}, "top_over_the_solid_metal_eV": {"r²SCAN+rVV10": 9.9}}, "agreement": {"barrier_from_above": "The 4 functionals span 0.50 eV (7% of r²SCAN+rVV10's value), and agree on the sign.", "binding_energy": "The 4 functionals span 0.82 eV (59% of r²SCAN+rVV10's value), and agree on the sign.", "top_over_the_free_atom": "The 4 functionals span 0.84 eV (15% of r²SCAN+rVV10's value), and agree on the sign."}, "rates": {"about": "log₁₀ of the passages a second of an atom at the upper landing, by Arrhenius's law with an assumed, and not calculated, attempt frequency of 10¹³ per second. It leaves out getting away on the far side, and the atom's leaving by easier ways.", "at_100_C": {"r²SCAN+rVV10": -79.7, "HSE06+rVV10": -85.6, "rev-vdW-DF2": -78.8, "RPBE": -79.8, "spread_in_decades": 6.8}, "at_400_C": {"r²SCAN+rVV10": -38.4, "HSE06+rVV10": -41.7, "rev-vdW-DF2": -37.9, "RPBE": -38.4, "spread_in_decades": 3.7}}, "landing_from_above": {"height_A": 2.06, "nearest_neighbours_A": {"N": [2.1]}, "guest_hirshfeld_moment_muB": 0.0, "guest_bader_charge_e": 0.07, "largest_move_of_a_sheet_atom_A": 0.05, "cell_moment_muB": {"r²SCAN+rVV10": 0.0, "HSE06+rVV10": 0.0, "rev-vdW-DF2": 0.0, "RPBE": 0.0}, "highest_filled_and_lowest_empty_level_from_the_upper_vacuum_eV": {"r²SCAN+rVV10": [-4.76, -2.47], "HSE06+rVV10": [-5.38, -2.18]}}, "top_of_the_path": {"height_A": -0.26, "nearest_neighbours_A": {"B": [1.93, 1.99, 2.42], "N": [1.99, 2.14]}, "guest_hirshfeld_moment_muB": 0.0, "guest_bader_charge_e": -0.03, "sheet_bonds_opened": ["B–N from 1.47 to 3.12 Å", "B–N from 1.47 to 3.41 Å"], "largest_move_of_a_sheet_atom_A": 2.01, "cell_moment_muB": {"r²SCAN+rVV10": 0.0, "HSE06+rVV10": 0.0, "rev-vdW-DF2": 0.0, "RPBE": 0.0}, "highest_filled_and_lowest_empty_level_from_the_upper_vacuum_eV": {"r²SCAN+rVV10": [-5.27, -2.84], "HSE06+rVV10": [-5.94, -2.61]}, "energy_of_bending_the_sheet_alone_eV": 10.64}, "path": {"about": "From above to below, in r²SCAN+rVV10. Energies count from the landing from above, and the images' include the smearing's entropy.", "steps": [{"minimum_eV": 0.0, "height_A": 2.06, "nearest_neighbours_A": {"N": [2.1]}}, {"hop": "climbed", "top_eV": 6.86, "images_height_A": [2.06, 1.96, 1.62, 0.99, -0.26, -1.24, -1.86, -2.08, -2.06], "images_eV": [0.0, 0.37, 3.95, 6.11, 6.86, 6.05, 2.45, 0.21, 0.0], "images_cell_moment_muB": [0, 0, 0, 0, 0, 0, 0, 0, 0]}, {"minimum_eV": 0.0, "height_A": -2.06, "nearest_neighbours_A": {"N": [2.1]}}]}, "structures": {"about": "Cartesian positions in Å, from r²SCAN+rVV10, of the guest and of 24 of the sheet's atoms about its way.", "cell": [[15.296, 0.0, 0.0], [-7.648, 13.247, 0.0], [0.0, 0.0, 14.0]], "empty": ["B 0.00 1.47 0.00", "N 1.27 0.74 0.00", "B -1.27 3.68 0.00", "N 0.00 2.94 0.00", "B 2.55 -2.94 0.00", "B 1.27 -0.74 0.00", "N 2.55 -1.47 0.00", "B 2.55 1.47 0.00", "N 3.82 0.74 0.00", "B 1.27 3.68 0.00", "N 2.55 2.94 0.00", "B 3.82 -0.74 0.00", "N -3.82 0.74 0.00", "B -2.55 -2.94 0.00", "N -1.27 -3.68 0.00", "B -3.82 -0.74 0.00", "N -2.55 -1.47 0.00", "B -2.55 1.47 0.00", "N -1.27 0.74 0.00", "N -2.55 2.94 0.00", "B 0.00 -2.94 0.00", "N 1.27 -3.68 0.00", "B -1.27 -0.74 0.00", "N 0.00 -1.47 0.00"], "landing_from_above": ["Pd 1.29 0.73 2.07", "B -0.02 1.48 0.04", "N 1.27 0.74 -0.04", "B -1.28 3.68 0.00", "N 0.00 2.95 0.00", "B 2.55 -2.95 0.00", "B 1.27 -0.75 0.04", "N 2.56 -1.48 0.00", "B 2.56 1.48 0.04", "N 3.83 0.73 0.00", "B 1.27 3.69 0.00", "N 2.55 2.95 0.00", "B 3.83 -0.74 0.00", "N -3.83 0.74 -0.01", "B -2.55 -2.95 0.00", "N -1.28 -3.68 0.00", "B -3.83 -0.74 -0.01", "N -2.55 -1.47 -0.01", "B -2.55 1.47 -0.01", "N -1.29 0.73 0.00", "N -2.55 2.94 0.00", "B 0.00 -2.95 0.00", "N 1.27 -3.68 0.00", "B -1.28 -0.74 -0.01", "N -0.01 -1.48 0.00"], "top_of_the_path": ["Pd 0.63 -0.12 -0.58", "B -0.30 1.51 0.07", "N 2.06 0.83 -1.85", "B -1.34 3.68 0.10", "N -0.06 2.92 -0.01", "B 2.58 -2.95 -0.39", "B 2.25 -0.48 -1.57", "N 2.88 -1.55 -0.93", "B 2.79 1.51 -0.80", "N 3.96 0.73 -0.29", "B 1.27 3.62 -0.16", "N 2.56 2.92 -0.34", "B 4.02 -0.74 -0.37", "N -3.92 0.74 0.30", "B -2.62 -2.97 0.23", "N -1.34 -3.69 0.16", "B -3.92 -0.75 0.29", "N -2.69 -1.50 0.34", "B -2.68 1.49 0.34", "N -1.45 0.74 0.48", "N -2.62 2.96 0.20", "B -0.08 -2.90 0.18", "N 1.26 -3.59 -0.14", "B -1.44 -0.80 0.48", "N -0.23 -1.53 0.54"]}, "run_times": ["relaxation with r²SCAN+rVV10 in our DFT code (2 atoms): 4 s on 8 vCPUs (AMD EPYC).", "starting structures, relaxed by the learned potential PET-MAD-S 1.6 (72 atoms): 57 s on 4 vCPUs (AMD EPYC).", "r²SCAN+rVV10 relaxations in our DFT code, with searches for lower electronic states, 8 runs (72 to 73 atoms): 24 to 154 s each on 16 vCPUs (AMD EPYC, Intel Xeon).", "a search for resting places and paths, by the learned potential PET-MAD-S 1.6 (73 atoms): 630 s on 8 vCPUs (AMD EPYC).", "r²SCAN+rVV10 climbing elastic band in our DFT code, with a search for lower electronic states at its top (73 atoms): 427 s on 16 vCPUs (Intel Xeon).", "single points in our DFT code, with searches for lower electronic states, by r²SCAN+rVV10, rev-vdW-DF2, RPBE, 4 runs (1 to 73 atoms): 75 to 238 s each on 16 vCPUs (AMD EPYC, Intel Xeon).", "HSE06+rVV10 single point in our DFT code, started from r²SCAN+rVV10's, with searches for lower electronic states, 2 runs (73 atoms): 21 to 36 s each on one H100.", "single points in our DFT code, with searches for lower electronic states, by r²SCAN+rVV10 (72 atoms): 126 s on 16 vCPUs (Intel Xeon).", "HSE06+rVV10 single point in our DFT code, started from r²SCAN+rVV10's, with searches for lower electronic states, 2 runs (1 to 72 atoms): 16 to 22 s each on one H200.", "r²SCAN+rVV10 relaxation of the solid metal in our DFT code (1 atoms): 19 s on 8 vCPUs (AMD EPYC)."]}